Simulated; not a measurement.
{"material": "amorphous SiO₂/largely crystalline HfO₂ with an oxide layer of 75% Ti and 25% Ho", "family": "dipole layers between amorphous silica and largely crystalline hafnia", "design": {"dopant": "Ho", "codopant": "Ti", "share": 75}, "added_cations_1e14_per_cm2": {"Ho": 1.81, "Ti": 5.44}, "method": "Learned potentials made this structure. NEP89 quenched the two films, and PET-MAD relaxed them, and then, with every mass set to 25 u, melted the middle of the stack at 5000 K, held it at 3200 K for 4.5 ps, cooled it to 1400 K in 9 ps and then to 100 K, and relaxed it. r²SCAN in our DFT code at 500 eV (PAW, Γ point, dipole correction) then relaxed it for up to 12 steps, towards 0.12 eV/Å. Atoms tagged 0 stayed where the potentials put them, and those tagged 2 moved as one body. The undoped stacks' and crystalline oxides' values were calculated beforehand in our DFT code, with the same PAW files. A threshold shift is the vacuum step of a blank, which is the same stack with a layer of HfO₂, less this stack's. The learned potential is poor for open 4f shells, so it melted Y in place of Ho, and only the DFT relaxation tells the two apart. There Ho is trivalent, with its 4f electrons held in the core, so their levels are left out of the gap.", "check_against_measurements": "This method missed its check: for six elements, differences between mean shifts were 0.32 V off, where 0.25 was allowed and predicting no change gives 0.44. That supports a large change's direction, and not its size. The other quantities are unchecked. No measured shift was compared for Ho. Measured with Ti alone, in other stacks: about +0.25 V for 1 nm of its oxide (Maeng et al., Applied Physics Letters 96, 082905, 2010).", "limits": "There is no silicon channel, gate metal or fixed charge, and the layer was put at the interface by hand. The potentials have no explicit long-range electrostatics. PET-MAD's energies favour large dipoles more than r²SCAN's do, so it probably exaggerates differences between layers. The slab's free faces can set its gap. The melt's height is fixed by an assumed volume for each oxide, which the added thickness mostly repeats.", "note": "This is one small glass. Its step scatters from glass to glass by 0.6 to 1.2 V, depending on the layer, so only the mean of many is a prediction. A state's shares are as our DFT code divides it among the atoms, and another division would give other shares.", "caution": "Some of these results are doubtful; see the notes after them.", "zero_of_the_shifts": "The blank only adds HfO₂ to HfO₂, which should shift nothing, yet its vacuum step lies 0.26 ± 0.05 V from that of the stack with no layer, for an unknown cause. So the zero of these shifts is unsure by about that much, and those from the blank were mostly more negative than the measured ones. This layer's mean shift is negative from the blank and positive from the stack with no layer, so the calculation doesn't show which way it moves a threshold.", "threshold_shift_of_all_cells_V": {"mean": -0.212, "standard_error": 0.063, "cells": 127, "mean_from_the_stack_with_no_layer": 0.057}, "r2SCAN": {"vacuum_step_hafnia_less_silica_eV": -1.902, "slab_gap_eV": 3.101, "highest_filled_state_shares": {"O": 0.95, "Si": 0.0, "Hf": 0.04, "Ti": 0.01, "Ho": 0.0}, "lowest_empty_state_shares": {"O": 0.19, "Si": 0.0, "Hf": 0.02, "Ti": 0.79, "Ho": 0.0}, "threshold_shift_V": 0.227, "largest_force_left_eV_per_angstrom": 0.108, "dopants": {"Ho": {"effective_coordination_number": 5.29, "oxygen_bond_angstrom": 2.261, "share_of_its_oxygens_on_Si": 0.4, "share_of_its_oxygens_on_Hf": 0.5}, "Ti": {"effective_coordination_number": 4.38, "oxygen_bond_angstrom": 1.877, "share_of_its_oxygens_on_Si": 0.23, "share_of_its_oxygens_on_Hf": 0.81}}, "Si_O_Si_bridges": 42, "oxygens_on_one_Si": 12, "O_O_bonds": 0}, "structure_from_the_learned_potentials": {"cell_angstrom": [10.5, 10.5, 29.0], "elements": "O O O Si O O O Si Si Si O O O O Si O O O O O O O O O O Si Si O O O Si Si O Si O O Si O O O Si Si Si O Si O O Si O O O O O O O O Si O Si O O Si Si O Si O Si Si O Si O O O Hf O O Hf O O Hf O O O Hf O O Hf Hf Hf O O Hf Hf O O O Hf Hf O O O O O O O Hf O Hf Hf Hf O O O O O O O Hf O O Hf O O Hf O Hf O O O Hf Hf O Hf O O O O O O O O Hf Hf O Ti O O Ti O Ho O O Ti O O O O Ti O Ti O Ti O Ho O O O", "tags": "10011101101011011000001010011010111000100000101001110010001011000011011122122111111212222111221121222212211112121222111122112111111121211222212111111111111111111111111", "positions_angstrom": [[6.988, 0.914, 11.82], [8.244, 7.063, 5.2], [1.873, 1.411, 7.019], [2.851, 5.683, 16.154], [3.83, 7.717, 12.158], [2.426, 6.364, 10.268], [1.326, 9.439, 7.288], [6.206, 5.092, 10.413], [9.928, 2.697, 9.637], [7.905, 9.722, 8.495], [8.479, 3.057, 12.402], [9.821, 8.393, 6.478], [6.256, 8.938, 12.254], [5.586, 5.655, 16.106], [4.308, 3.884, 6.408], [1.738, 3.45, 12.727], [5.773, 3.575, 9.989], [9.495, 9.501, 8.825], [7.973, 9.884, 5.284], [5.726, 4.216, 5.685], [7.394, 2.097, 5.552], [3.8, 10.243, 7.513], [9.491, 0.681, 12.92], [7.485, 3.846, 7.601], [7.324, 5.736, 9.44], [7.238, 3.66, 5.988], [0.405, 1.994, 6.768], [0.817, 3.009, 10.333], [6.584, 4.896, 11.99], [1.698, 5.361, 7.755], [5.105, 8.253, 13.148], [2.68, 9.256, 8.136], [3.246, 3.806, 10.485], [2.921, 10.359, 11.119], [9.063, 1.591, 10.412], [7.784, 0.582, 7.614], [1.443, 4.853, 6.224], [3.001, 4.612, 5.714], [1.233, 5.541, 16.208], [8.394, 4.509, 5.21], [8.338, 4.94, 8.459], [3.43, 1.327, 7.409], [1.965, 6.646, 8.694], [0.536, 7.417, 8.751], [6.176, 10.157, 11.183], [4.382, 4.26, 8.012], [9.257, 4.16, 9.514], [0.031, 8.687, 7.881], [7.431, 8.528, 7.457], [2.43, 9.728, 9.682], [4.575, 10.367, 11.029], [3.292, 4.502, 15.089], [0.649, 3.451, 6.132], [0.347, 5.81, 5.421], [6.933, 9.759, 9.784], [4.195, 2.248, 6.321], [9.213, 5.822, 5.736], [9.158, 5.789, 7.363], [7.886, 4.451, 12.864], [9.852, 1.128, 5.888], [4.347, 9.119, 14.288], [2.106, 2.923, 11.256], [8.248, 0.815, 6.06], [3.086, 7.684, 8.075], [8.273, 8.459, 6.041], [10.147, 2.132, 8.164], [3.701, 6.271, 11.317], [4.301, 3.355, 9.349], [3.798, 1.894, 8.881], [8.521, 1.479, 11.95], [3.883, 5.281, 12.589], [4.993, 6.141, 10.345], [9.132, 1.064, 21.524], [5.209, 9.9, 22.225], [1.312, 2.416, 15.191], [3.935, 2.758, 23.423], [5.408, 6.221, 21.913], [9.042, 1.449, 18.264], [9.537, 7.889, 21.157], [2.886, 4.833, 19.506], [4.18, 2.614, 19.189], [1.936, 6.474, 20.102], [9.853, 10.113, 16.419], [2.828, 7.783, 23.169], [9.56, 5.914, 19.573], [1.04, 4.434, 21.73], [5.302, 2.688, 21.882], [7.762, 1.021, 23.061], [0.371, 6.43, 21.712], [7.875, 9.417, 18.02], [6.83, 2.633, 16.615], [8.809, 8.369, 16.062], [2.588, 4.437, 23.032], [3.389, 9.738, 23.618], [8.89, 3.929, 21.236], [8.974, 1.938, 15.506], [10.47, 2.632, 21.989], [3.4, 0.639, 19.227], [6.008, 8.169, 22.714], [6.857, 6.008, 23.41], [3.795, 4.341, 21.387], [6.323, 4.406, 21.506], [7.125, 4.23, 14.331], [8.722, 9.542, 23.023], [1.134, 8.378, 22.26], [10.282, 5.701, 17.639], [8.83, 5.748, 12.843], [3.644, 9.009, 16.236], [7.78, 4.81, 19.689], [7.983, 7.642, 22.584], [10.05, 8.081, 14.464], [9.131, 2.691, 23.542], [6.333, 0.819, 18.283], [1.457, 2.767, 23.595], [1.559, 6.192, 23.474], [1.112, 0.775, 22.054], [4.599, 6.239, 19.735], [8.417, 7.967, 19.357], [7.406, 9.634, 15.468], [7.298, 6.603, 20.842], [10.22, 9.871, 21.461], [3.862, 7.811, 21.511], [2.002, 9.713, 19.707], [5.18, 5.19, 14.163], [6.146, 0.078, 23.8], [7.804, 0.64, 16.693], [9.849, 9.832, 19.526], [0.432, 2.302, 20.069], [7.356, 6.612, 18.258], [3.488, 8.044, 19.42], [7.801, 0.528, 19.664], [6.089, 4.51, 18.531], [7.894, 4.334, 22.908], [1.838, 9.579, 15.481], [6.426, 0.96, 21.496], [4.779, 7.939, 17.723], [8.998, 6.264, 16.0], [6.656, 2.773, 23.391], [9.287, 6.067, 22.92], [3.812, 0.962, 21.547], [4.013, 6.049, 23.432], [0.796, 9.603, 17.944], [2.688, 1.157, 23.193], [3.481, 5.433, 17.641], [5.925, 2.671, 18.332], [3.818, 0.099, 17.419], [1.162, 4.221, 18.492], [1.402, 3.963, 14.422], [1.092, 6.015, 13.605], [0.29, 0.603, 14.605], [2.074, 9.692, 12.32], [5.812, 6.961, 13.794], [9.931, 6.159, 14.233], [1.366, 1.119, 17.954], [3.23, 7.066, 15.416], [10.019, 7.816, 17.803], [9.073, 4.044, 17.624], [0.181, 2.456, 18.384], [2.604, 1.423, 11.326], [8.389, 3.576, 15.811], [2.257, 8.223, 17.723], [5.556, 6.231, 17.774], [7.156, 2.677, 19.72], [1.941, 8.112, 13.726], [7.466, 9.272, 20.652], [4.606, 9.688, 19.965], [9.924, 4.236, 14.759]]}, "structure_after_r2SCAN": {"cell_angstrom": [10.5, 10.5, 29.0], "elements": "O O O Si O O O Si Si Si O O O O Si O O O O O O O O O O Si Si O O O Si Si O Si O O Si O O O Si Si Si O Si O O Si O O O O O O O O Si O Si O O Si Si O Si O Si Si O Si O O O Hf O O Hf O O Hf O O O Hf O O Hf Hf Hf O O Hf Hf O O O Hf Hf O O O O O O O Hf O Hf Hf Hf O O O O O O O Hf O O Hf O O Hf O Hf O O O Hf Hf O Hf O O O O O O O O Hf Hf O Ti O O Ti O Ho O O Ti O O O O Ti O Ti O Ti O Ho O O O", "tags": "10011101101011011000001010011010111000100000101001110010001011000011011122122111111212222111221121222212211112121222111122112111111121211222212111111111111111111111111", "positions_angstrom": [[7.013, 0.858, 11.877], [8.244, 7.063, 5.2], [1.873, 1.411, 7.019], [3.056, 5.665, 15.962], [3.845, 7.715, 12.106], [2.407, 6.369, 10.262], [1.326, 9.439, 7.288], [6.178, 5.112, 10.364], [9.871, 2.667, 9.631], [7.905, 9.722, 8.495], [8.522, 3.017, 12.276], [9.821, 8.393, 6.478], [6.329, 8.843, 12.119], [5.726, 5.595, 15.912], [4.308, 3.884, 6.408], [1.804, 3.296, 12.76], [5.711, 3.584, 10.019], [9.495, 9.501, 8.825], [7.973, 9.884, 5.284], [5.726, 4.216, 5.685], [7.394, 2.097, 5.552], [3.8, 10.243, 7.513], [9.613, 0.67, 12.785], [7.485, 3.846, 7.601], [7.312, 5.746, 9.413], [7.238, 3.66, 5.988], [0.405, 1.994, 6.768], [0.701, 2.946, 10.448], [6.613, 4.903, 11.935], [1.698, 5.361, 7.755], [5.177, 8.215, 13.036], [2.68, 9.256, 8.136], [3.132, 3.824, 10.407], [2.953, 10.357, 11.121], [8.967, 1.527, 10.309], [7.784, 0.582, 7.614], [1.443, 4.853, 6.224], [3.001, 4.612, 5.714], [1.436, 5.505, 15.987], [8.394, 4.509, 5.21], [8.338, 4.94, 8.459], [3.43, 1.327, 7.409], [1.965, 6.646, 8.694], [0.536, 7.417, 8.751], [6.204, 10.141, 11.167], [4.382, 4.26, 8.012], [9.236, 4.148, 9.521], [0.031, 8.687, 7.881], [7.431, 8.528, 7.457], [2.457, 9.686, 9.706], [4.602, 10.359, 11.072], [3.467, 4.439, 14.954], [0.649, 3.451, 6.132], [0.347, 5.81, 5.421], [6.921, 9.79, 9.756], [4.195, 2.248, 6.321], [9.213, 5.822, 5.736], [9.158, 5.789, 7.363], [7.983, 4.438, 12.698], [9.852, 1.128, 5.888], [4.499, 9.165, 14.15], [2.074, 2.891, 11.231], [8.248, 0.815, 6.06], [3.086, 7.684, 8.075], [8.273, 8.459, 6.041], [10.147, 2.132, 8.164], [3.702, 6.274, 11.264], [4.257, 3.362, 9.344], [3.798, 1.894, 8.881], [8.552, 1.424, 11.881], [3.938, 5.242, 12.479], [4.983, 6.172, 10.275], [9.318, 1.022, 21.265], [5.395, 9.859, 21.966], [1.356, 2.421, 15.286], [4.121, 2.716, 23.164], [5.594, 6.179, 21.653], [9.286, 1.424, 17.96], [9.729, 7.857, 20.902], [3.059, 4.793, 19.277], [4.411, 2.553, 19.008], [2.128, 6.426, 19.876], [10.039, 10.115, 16.131], [3.014, 7.742, 22.91], [9.774, 5.889, 19.332], [1.226, 4.392, 21.471], [5.488, 2.646, 21.623], [7.948, 0.979, 22.802], [0.556, 6.388, 21.453], [8.112, 9.377, 17.727], [6.997, 2.607, 16.372], [8.998, 8.36, 15.821], [2.774, 4.395, 22.773], [3.575, 9.696, 23.359], [9.087, 3.896, 20.99], [9.134, 1.933, 15.236], [10.656, 2.59, 21.73], [3.567, 0.6, 19.017], [6.193, 8.127, 22.455], [7.043, 5.967, 23.151], [3.98, 4.299, 21.128], [6.508, 4.365, 21.246], [7.298, 4.254, 14.194], [8.908, 9.5, 22.764], [1.32, 8.337, 22.001], [10.457, 5.674, 17.399], [8.97, 5.689, 12.582], [3.874, 8.982, 16.082], [7.999, 4.755, 19.424], [8.169, 7.601, 22.325], [10.249, 8.051, 14.222], [9.317, 2.649, 23.283], [6.584, 0.781, 18.027], [1.643, 2.725, 23.336], [1.744, 6.15, 23.214], [1.298, 0.733, 21.795], [4.81, 6.195, 19.506], [8.625, 7.938, 19.104], [7.591, 9.596, 15.196], [7.499, 6.565, 20.584], [10.405, 9.829, 21.202], [4.048, 7.769, 21.252], [2.204, 9.614, 19.442], [5.307, 5.129, 13.98], [6.332, 0.036, 23.541], [8.002, 0.605, 16.409], [10.054, 9.818, 19.266], [0.612, 2.289, 19.804], [7.562, 6.58, 17.999], [3.693, 8.007, 19.192], [8.06, 0.507, 19.394], [6.289, 4.458, 18.313], [8.08, 4.293, 22.649], [1.976, 9.552, 15.439], [6.611, 0.918, 21.237], [5.005, 7.908, 17.498], [9.201, 6.266, 15.758], [6.842, 2.732, 23.132], [9.473, 6.025, 22.661], [3.998, 0.92, 21.288], [4.199, 6.007, 23.172], [1.032, 9.535, 17.628], [2.873, 1.115, 22.934], [3.662, 5.447, 17.454], [6.125, 2.616, 18.099], [4.052, 0.078, 17.218], [1.352, 4.18, 18.23], [1.509, 3.924, 14.425], [1.247, 6.0, 13.398], [0.524, 0.614, 14.376], [2.119, 9.779, 12.386], [5.876, 6.925, 13.673], [10.08, 6.13, 13.962], [1.639, 1.053, 17.798], [3.406, 7.04, 15.199], [10.246, 7.789, 17.553], [9.211, 4.056, 17.408], [0.43, 2.397, 18.101], [2.647, 1.423, 11.221], [8.527, 3.543, 15.618], [2.483, 8.124, 17.492], [5.76, 6.181, 17.576], [7.399, 2.633, 19.454], [2.02, 8.082, 13.672], [7.688, 9.252, 20.378], [4.804, 9.645, 19.728], [10.089, 4.242, 14.582]]}, "notes_on_the_results": {"known_limit": "Where our DFT code holds a lanthanide's 4f shell in the core, it uses pslibrary's PAW files with an added f projector. That projector was set by agreement with VASP, so a repeat in VASP isn't wholly independent. "}, "run_times": ["melt and quench of 2 cells with the learned potential PET-MAD, 64 runs (167 atoms): 1,998 to 6,622 s each on 4 vCPUs (AMD EPYC, Intel Xeon).", "r²SCAN relaxation in our DFT code, 128 runs (167 atoms): 124 to 1,223 s each on 16 vCPUs (AMD EPYC, Intel Xeon).", "HSE06 single point in our DFT code, 4 runs (167 atoms): 518 to 1,206 s each on 16 vCPUs (AMD EPYC, Intel Xeon)."]}